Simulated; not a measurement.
{"formula": "Ni14IrSn", "space_group": "Amm2", "property": "orbital make-up of the electronic states", "method": {"name": "r²SCAN, with Löwdin's projections of the states", "program": "our DFT code", "known_error": "In our tests on 61 crystals, our DFT code and VASP agreed within 0.05 eV on a centre and 1 point on a share nine times in ten, but another choice of orbitals often changes a share by 10 to 60% of itself, and typically moves a centre by 0.1 eV, or by 0.3 for an early metal's d and 0.7 for a metal's p."}, "notes": ["Our DFT code projects the states on free atoms' orbitals, made orthogonal by Löwdin's method, and our own script averages over energy, so counts and shares are approximate.", "A shell's centre is the mean energy of the middle 80% of its filled states, over all its element's atoms, and its marks are the means around their 10% and 90% points. Its count includes its share of the bonds, so a formally empty shell has one too.", "Energies are from the Fermi level, and states are counted down to −12 eV, or −17 for Sn 5s and Sn 5p. A shell may have gaps between its marks, so its centre is a mean and needn't be a level. Weight in a distant band can pull a mark far out, and the centre too.", "Densities of states are of both spins, and are converged to about 5%, except beside narrow peaks and in dips. Those at the Fermi level are averaged over about 0.1 eV, so beside a steep edge they take in its tail.", "The rest of the states lies in shells that aren't named, such as most elements' outer s, or in no orbital, as between the atoms. Most metals' empty p shells aren't projected on, so their neighbours' counts and shares take in part of that weight.", "These states are calculated without spin–orbit coupling, which would split Ir 5d and Sn 5p.", "The remaining notes are on the crystal's structure and ground state.", "r²SCAN can give a metal moments that are too large, or that the real one lacks, and can choose the wrong order."], "values": {"filled_shells": {"Ni 3d": {"electrons_per_atom": 8.8, "centre_eV": -2.21, "lower_mark_eV": -4.1, "upper_mark_eV": -0.7}, "Ir 5d": {"electrons_per_atom": 8.2, "centre_eV": -3.52, "lower_mark_eV": -5.7, "upper_mark_eV": -0.7}, "Sn 5s": {"electrons_per_atom": 1.4, "centre_eV": -9.33, "lower_mark_eV": -11.0, "upper_mark_eV": -3.4}, "Sn 5p": {"electrons_per_atom": 3.0, "centre_eV": -5.1, "lower_mark_eV": -7.4, "upper_mark_eV": -1.9}}, "states_at_the_fermi_level_per_eV_per_atom": 1.11, "mean_states_per_eV_per_atom_in_ranges_from_the_fermi_level": {"−1.5 to 0 eV": 1.84, "−0.3 to 0 eV": 1.15, "0 to 0.3 eV": 1.02, "0 to 1.5 eV": 0.64}, "shares_at_the_fermi_level_percent": {"Ni 3d": 88, "Ir 5d": 4, "Sn 5p": 1, "the rest": 7}, "states_at_the_fermi_level_per_eV_per_atom_of_its_element": {"Ni 3d": 1.11, "Ir 5d": 0.66, "Sn 5s": 0.076, "Sn 5p": 0.18}}, "structure": {"cell": {"a": 8.213, "b": 5.095, "c": 8.756}, "sites": [["Ni", "2a", 0, 0, 0.0016], ["Ni", "2a", 0, 0, 0.5], ["Ni", "4c", 0.2391, 0, 0.6652], ["Ni", "4c", 0.2453, 0, 0.1667], ["Ni", "4d", 0, 0.2481, 0.2493], ["Ni", "4e", 0.5, 0.2499, 0.0849], ["Ni", "8f", 0.2383, 0.2475, 0.4195], ["Ir", "2b", 0.5, 0, 0.3345], ["Sn", "2b", 0.5, 0, 0.8347]], "relaxed_in": "r²SCAN", "starting_structure": "a calculated one from the Alexandria database"}, "ground_state": {"method": "r²SCAN", "program": "our DFT code", "energy_above_hull_meV_per_atom": 81, "magnetic_order": "ferromagnetic"}, "notes_on_the_results": {"notes": ["Within 1.5 eV of the Fermi level the density of states, per eV and atom and averaged over about 0.1 eV, is highest (2.94) at −1.20 eV. Within 1.5 eV of the Fermi level it is lowest (0.30) at the upper end of that range."]}, "run_times": {"this_property": ["Our DFT code, r²SCAN single point with density of states (16 atoms, 320 k-points, 1,800-point k-mesh for the density of states, spin-polarised): 7.4 min on 16 vCPUs (Intel Xeon)."]}}